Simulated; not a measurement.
{"formula": "ZrS2", "space_group": "P-3m1", "property": "point defect", "of": {"defect": "Zr vacancy"}, "method": {"name": "HSE06 supercell at one k-point, with the atoms relaxed from where r²SCAN+rVV10 left them after a search in PBEsol, and corrected for its size, with r²SCAN+rVV10's changes of energy in a larger supercell of 108 atoms", "program": "VASP 6.6.1, with our DFT code for the band gap and the permittivities, and pydefect 0.10.1 for the correction", "known_error": "This sort of defect wasn't checked systematically, but donors' levels deeper than 0.1 eV were 0.3 eV from measured ones on average, and anion vacancies' 0.5 eV; those tests had no larger supercell and no relaxation in the hybrid."}, "notes": ["Charges from +4 to −4 were calculated, in a supercell of 54 atoms whose images lie 11.0 Å apart. There, at one mean-value k-point, away from Γ, VASP relaxed 49 defect structures with PBEsol, and then, with r²SCAN+rVV10, the best at each charge that the defect held. A relaxation stops, often at its first step in the second functional, once it is predicted to gain under 4 meV more in the first or 8 meV in the second, and that gain is counted. One that runs out of steps may have up to 50 meV left. The size correction (after Kumagai and Oba) uses a static permittivity of 6 to 43 by axis.", "The remaining notes are on the crystal's structure and ground state.", "The gap in r²SCAN+rVV10 is typically 20 to 30% too narrow, by our tests."], "values": {"host_band_gap_eV": 1.71, "stable_charges": [2, 0, -2, -4], "transition_levels": [{"charges": "+2/0", "above_valence_band_eV": 0.0, "below_conduction_band_eV": 1.71}, {"charges": "0/-2", "above_valence_band_eV": 1.09, "below_conduction_band_eV": 0.63}, {"charges": "-2/-4", "above_valence_band_eV": 1.47, "below_conduction_band_eV": 0.24}]}, "structure": {"cell": {"a": 3.674, "c": 5.862}, "sites": [["Zr", "1a", 0, 0, 0], ["S", "2d", "1/3", "2/3", 0.2461]], "relaxed_in": "r²SCAN+rVV10", "starting_structure": "a calculated one from the Materials Project"}, "ground_state": {"method": "r²SCAN+rVV10", "program": "our DFT code", "energy_above_hull_meV_per_atom": 0, "magnetic_order": "none"}, "notes_on_the_results": {"notes": ["VASP then relaxed the perfect cell and nine of the defect's structures in HSE06, on the same lattice but without dispersion forces. The perfect cell's atoms moved by up to 0.02 Å, which gained 0.05 eV, and the defect's structures were given the same moves beforehand. The valence-band top is the perfect cell's highest level, moved by r²SCAN's step from its k-point to the true top. The gap of 1.71 eV is HSE06's by our DFT code on r²SCAN's structure, plus the 0.04 eV by which relaxing widened it at the cell's k-point.", "A hybrid can put a charge's structures and spins in another order than r²SCAN+rVV10 does, and tends to favour bonds between anions. So any other one that r²SCAN+rVV10 had relaxed was to be repeated too, if by r²SCAN+rVV10's differences of energy it would come within 0.5 eV of being stable in HSE06, or within 0.8 eV where it has more such bonds than r²SCAN+rVV10's choice. That added two relaxations, at a charge of +1 and 0. For the charge of +1, a state with one more such bond lies 0.24 eV below the first one that HSE06 ran, and takes its place. r²SCAN+rVV10 had put it about as low as its own choice. These states were compared only in the first supercell.", "With r²SCAN+rVV10, VASP also relaxed the states that are stable or nearly so in a larger supercell, of 108 atoms whose images lie 14.0 Å apart, and corrected them likewise. That changed their energies by +1.61 eV at +4, +1.07 eV at +3, +0.68 eV at +2, +0.30 eV at +1, +0.24 eV at 0, +0.04 eV at −1, −0.06 eV at −2, −0.58 eV at −3 and −0.68 eV at −4. HSE06 wasn't run in that cell, and its energies at those charges are given the same changes. A still larger cell might move a level by up to as much again, either way.", "As the Fermi level rises through the gap, the defect's charge goes from +2 to 0, then −2, then −4. (+2/0) lies 0.00 eV above the valence-band top and 1.71 eV below the conduction-band bottom. It takes more than one electron at once (negative U), and there the charge +1 lies 0.24 eV higher. (0/−2) lies 1.09 eV above the valence-band top and 0.63 eV below the conduction-band bottom. It takes more than one electron at once (negative U), and there the charge −1 lies 0.44 eV higher. (−2/−4) lies 1.47 eV above the valence-band top and 0.24 eV below the conduction-band bottom. It takes more than one electron at once (negative U), and there the charge −3 lies 0.38 eV higher.", "At a charge of −4, its 6 nearest S (at first 2.56 Å away) move about 0.15 Å outwards. At a charge of −2, its 6 nearest S (at first 2.56 Å away) move by up to 0.3 Å outwards and 0.6 Å inwards, and two S have formed a bond of 2.08 Å. At a charge of 0, one S atom nearby moves 1.9 Å towards the site, and then has 2 S at 2.09 Å. At a charge of +2, one S atom nearby moves 1.4 Å towards the site, and then has 2 S at 2.05 to 2.11 Å, while 3 other S atoms move 0.9 to 1.1 Å, and 5 atoms have between them formed 3 S–S bonds of 2.05 to 2.11 Å.", "At a charge of +4 it can rearrange, but the best such structure that was found misses being stable by 0.69 eV where it comes nearest: one S atom nearby moves 1.6 Å towards the site, and then has 2 S at 1.99 to 2.02 Å, while 2 other S atoms move 1.0 to 1.2 Å, and 5 atoms have between them formed 3 S–S bonds of 1.99 to 2.07 Å.", "The defect's own relaxation in HSE06 gained 0.06 eV at +4, 0.15 eV at +3, 0.04 eV at +2, 0.19 eV at +1, 0.02 eV at 0, 0.04 eV at −1, 0.02 eV at −2, 0.16 eV at −3 and 0.02 eV at −4.", "The following capture's numbers are only for information, and aren't settled, since one of its two states isn't counted as stable. At a charge of −1 the defect can capture an electron from the conduction-band bottom, which frees 1.07 eV. The atoms then move, by 2.8 amu^½ Å in mass-weighted distance, and give 0.45 eV to phonons, so the emission peaks at 0.62 eV. Of that relaxation, 0.15 eV is the correction for the cell's size, mostly for the ions' polarisation beyond it. The motion and its forces are only those within the cell. By the forces that set off that motion, the phonons' mean energy is 31 meV, and so the Huang–Rhys factor is 15. That makes the band 0.28 eV wide at half its height in the cold, and 0.38 eV at 300 K. The two states' parabolas cross 0.21 eV up, which is the classical barrier to capture without light. Any error in HSE06's gap passes into these energies. This capture is at the level (−1/−2), 0.65 eV above the valence-band top and 1.07 eV below the conduction-band bottom. That isn't among the levels above, since the state at a charge of −1 misses being stable by 0.44 eV where it comes nearest. In that state, with one unpaired electron and 70% of the atoms' spin on two S, its 6 nearest S (at first 2.56 Å away) move by up to 0.3 Å outwards and 0.7 Å inwards, and two S have formed a bond of 2.07 Å.", "At a charge of −2 or above, the vacancy's holes can bond the anions around it in many ways. So further starting structures brought those anions together, or moved one towards the empty site. The most promising new structures, if any, were also relaxed in r²SCAN+rVV10, and count where it finds them clearly lower. A still lower one isn't ruled out. That near the valence-band top, and at so high a charge, (+2/0) may not lie in the gap at all, given the error of the correction for the cell's size. That near the conduction-band bottom, and at so high a charge, (−2/−4) may not lie in the gap at all, given the error of the correction for the cell's size. Not every starting structure settled in the search for a distortion that traps a hole at a charge of −4, so a lower state at a charge of −3 may have been missed.", "At a charge of +4, +3 and +2 the larger supercell changed the energy by far more than is usual, so the two cells may have relaxed to different structures, and the energies and levels there are less sure. Only the nearest neighbours are listed, so longer bonds may be left out."]}, "run_times": {"this_property": ["Our DFT code, r²SCAN single point, 2 runs (3 atoms): 5 s (144 k-points) and 6 s (700 k-points) on 4 vCPUs (AMD EPYC).", "Our DFT code, r²SCAN single point with band energies, 3 runs (3 atoms): from 3 s (144 k-points, bands at 41 k-points) to 6 s (144 k-points, bands at 127 k-points) on 4 vCPUs (AMD EPYC), summing to 13 s.", "Our DFT code, HSE06 single point with band energies (3 atoms, 288 k-points, bands at 3 k-points): 21 s on 16 vCPUs (AMD EPYC).", "Our DFT code, r²SCAN DFPT Γ-point phonons, permittivity and Born charges with their ground state (3 atoms, 288 k-points, further k-points of its own for the field's response): 17 s on 4 vCPUs (AMD EPYC).", "pydefect, finite-size charge corrections, 66 runs: 2 to 4 s each on 4 vCPUs, summing to 2.8 min.", "Its runs, timed or not, include those on the perfect crystal, and the semilocal search for the defect's structures."]}}